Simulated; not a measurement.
{"formula": "KSr3PtO6", "space_group": "R-3c", "property": "electric field gradients and quadrupole couplings", "method": {"name": "r²SCAN", "program": "dft", "known_error": "In our tests on 74 crystals, none a known magnet or with a U, 83 quadrupole couplings lay typically 10% from the measured ones, but small ones can be far off, and in four salts with nearly degenerate d orbitals Fe's Mössbauer splittings were mostly 1.6 to 3 times too large."}, "notes": ["The gradients are for atoms at rest. Vzz is the tensor's principal value of largest size. A coupling is the size of eQVzz/h, for the isotope's tabulated quadrupole moment Q (Stone, IAEA, INDC(NDS)-0833, 2021).", "Spin–orbit coupling is left out, which can move the gradients at and beside Pt. In our tests it moved some heavy elements' by next to nothing, and Bi's in Bi₂Se₃ by over half.", "The gradients are those of the magnetic state, whose order, uneven filling of the orbitals or slight distortion can give a site a gradient or an asymmetry that the structure's symmetry forbids. Where it makes a site's atoms differ, the largest is given. An NQR line leaves out the hyperfine field of that order, which would split it.", "The remaining notes are on the crystal's structure and ground state.", "Without a U, r²SCAN can turn an insulating oxide or halide with moments into a metal.", "The magnetic orders were compared without spin–orbit coupling, which is strong on Pt, and can change which is lowest.", "r²SCAN can give a metal moments that are too large, or that the real one lacks, and can choose the wrong order."], "caution": "Some of these results are doubtful; see the notes after them.", "values": {"sites": {"K": {"Vzz_1e21_V_per_m2": -6.8, "asymmetry": 0.0, "Vzz_axis": "along c", "isotope": "39K", "quadrupole_coupling_size_MHz": 9.91, "highest_NQR_line_MHz": 4.96}, "Sr": {"Vzz_1e21_V_per_m2": -8.89, "asymmetry": 0.18, "isotope": "87Sr", "quadrupole_coupling_size_MHz": 65.6, "highest_NQR_line_MHz": 10.9}, "Pt": {"Vzz_1e21_V_per_m2": null}, "O": {"Vzz_1e21_V_per_m2": 11.9, "asymmetry": 0.21, "isotope": "17O", "quadrupole_coupling_size_MHz": 7.38, "highest_NQR_line_MHz": 2.2}}}, "structure": {"cell": {"a": 9.587, "c": 12.313}, "sites": [["K", "6a", 0, 0, 0.25], ["Sr", "18e", 0.3627, 0, 0.25], ["Pt", "6b", 0, 0, 0], ["O", "36f", 0.0272, 0.1869, 0.4083]], "relaxed_in": "r²SCAN", "starting_structure": "a guess, made by putting other elements into another crystal's structure, and relaxing or resizing it with learned potentials"}, "ground_state": {"method": "r²SCAN", "program": "dft", "energy_above_hull_meV_per_atom": 7, "magnetic_order": "ferromagnetic"}, "notes_on_the_results": {"notes": ["In 10²¹ V/m², Vzz comes out as −7.67 (asymmetry 0.00) at Pt. That isn't given as a value, since it's what is left of large parts that cancel, on which our codes have disagreed.", "At Sr and O, a coarser mesh of k-points may change the gradient by up to a quarter, or by 0.04 × 10²¹ V/m² where it is small.", "The remaining notes are on the crystal's structure and ground state.", "The Pt ions lie on a symmetry axis and, by a rough count from the net moment, may have their d level partly filled. Uniform strains that split it led to no clearly lower state, but no run started from a Jahn–Teller distortion that alternates from ion to ion. So r²SCAN could have missed a gap that needs such a distortion, or an order of the orbitals or charges.", "The ground state's Fermi level lies about 0.2 eV below a gap of about 2.5 eV, with 2 holes between them for every 22 atoms."]}, "run_times": {"this_property": ["r²SCAN single point with electric field gradients, 2 runs (22 atoms, spin-polarised): 35 s (7×7×7 k-mesh) and 89 s (9×9×9 k-mesh) on 16 vCPUs (Intel Xeon)."]}}